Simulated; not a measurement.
{"material": "amorphous SiO₂/largely crystalline HfO₂ with an oxide layer of Li, at 10.9×10¹⁴ cations/cm²", "family": "thinner and thicker dipole layers between amorphous silica and largely crystalline hafnia", "design": {"dopant": "Li", "codopant": null, "share": 50, "cations": 12}, "added_cations_1e14_per_cm2": {"Li": 10.88}, "method": "Learned potentials made this structure. NEP89 quenched the two films, and PET-MAD relaxed them, and then, with every mass set to 25 u, melted the middle of the stack at 5000 K, held it at 3200 K for 4.5 ps, cooled it to 1400 K in 9 ps and then to 100 K, and relaxed it. r²SCAN at 500 eV (PAW, Γ point, dipole correction) then relaxed it for up to 12 steps, towards 0.12 eV/Å. Atoms tagged 0 stayed where the potentials put them, and those tagged 2 moved as one body. The undoped stacks' and crystalline oxides' values were calculated beforehand in the DFT code, with the same PAW files. A threshold shift is the vacuum step of a blank, which is the same stack with a layer of HfO₂, less this stack's. The blank's layer has as many cations as this one. What HSE06 adds to the blank is taken from a blank with eight. No cell was tested for whether bonds still join the silica to the hafnia.", "check_against_measurements": "At this dose the method failed its check. With La, Al and Y, mean shifts from the blank were 0.37 V off, where predicting no shift gives 0.29, though the three came out in the measured order. From the stack with no layer, which wasn't the check's zero, they were 0.20 V off. The measured values were interpolated or scaled from other doses, and the other elements and quantities are unchecked at this one. No measured shift was compared for Li.", "limits": "There is no silicon channel, gate metal or fixed charge, and the layer was put at the interface by hand. The potentials have no explicit long-range electrostatics. PET-MAD's energies favour large dipoles more than r²SCAN's do, so it probably exaggerates differences between layers. The slab's free faces can set its gap. The melt's height is fixed by an assumed volume for each oxide, which the added thickness mostly repeats.", "note": "This is one small glass. Its step scatters from glass to glass by 0.6 to 1.2 V, depending on the layer, so only the mean of many is a prediction. A state's shares are as the DFT code divides it among the atoms, and another division would give other shares.", "zero_of_the_shifts": "The blank only adds HfO₂ to HfO₂, which should shift nothing, yet its vacuum step lies 0.41 ± 0.05 V from that of the stack with no layer, for an unknown cause. So the zero of these shifts is unsure by about that much, and those from the blank were mostly more negative than the measured ones.", "threshold_shift_of_all_cells_V": {"mean": -1.073, "standard_error": 0.085, "cells": 125, "mean_from_the_stack_with_no_layer": -0.671}, "r2SCAN": {"vacuum_step_hafnia_less_silica_eV": -0.141, "slab_gap_eV": 4.062, "highest_filled_state_shares": {"O": 0.92, "Si": 0.02, "Hf": 0.02, "Li": 0.04}, "lowest_empty_state_shares": {"O": 0.65, "Si": 0.22, "Hf": 0.0, "Li": 0.12}, "threshold_shift_V": -1.33, "largest_force_left_eV_per_angstrom": 0.467, "dopants": {"Li": {"effective_coordination_number": 2.9, "oxygen_bond_angstrom": 1.931, "share_of_its_oxygens_on_Si": 0.65, "share_of_its_oxygens_on_Hf": 0.54}}, "Si_O_Si_bridges": 41, "oxygens_on_one_Si": 14, "O_O_bonds": 0}, "structure_from_the_learned_potentials": {"cell_angstrom": [10.5, 10.5, 28.0], "elements": "O O O O O Si Si O Si Si Si O Si Si O O O Si O Si Si O O Si Si Si O O O O O Si O O O O O O O O Si O O O Si O O O O O O O O Si O O O Si Si O Si Si Si O Si O Si O O O O O Hf O O O Hf O Hf O O O O O O O Hf O O O Hf Hf O O O O Hf O O O O O O Hf Hf O Hf O Hf O O Hf O O Hf Hf O O Hf O Hf O Hf O Hf O Hf O O Hf O Hf O O Hf O O O O O O O Hf Hf Li Li Li Li Li O Li Li O O Li O Li Li O Li O Li", "tags": "101011000000111100101101001100010011001110100001010111001011010010110110211222221212112212212221212111111112222111222112211211122212121221211211111111111111111111", "positions_angstrom": [[9.284, 7.376, 10.242], [6.463, 9.793, 5.369], [9.3, 5.16, 14.406], [7.145, 3.904, 5.75], [3.407, 4.728, 12.867], [9.261, 0.846, 9.088], [5.062, 9.721, 6.207], [4.737, 3.018, 6.293], [2.286, 0.317, 6.287], [1.471, 7.931, 7.556], [6.609, 5.971, 8.642], [3.157, 4.156, 8.023], [1.977, 5.046, 12.172], [8.433, 6.131, 10.834], [1.153, 8.084, 9.213], [0.933, 3.892, 12.578], [5.326, 6.929, 8.268], [5.747, 4.28, 6.485], [1.002, 1.918, 15.384], [3.699, 2.698, 7.483], [10.379, 8.567, 10.234], [4.887, 2.49, 11.257], [3.79, 0.089, 5.651], [3.468, 4.69, 14.559], [8.681, 3.822, 6.318], [6.807, 9.943, 8.636], [9.799, 10.004, 9.816], [5.074, 9.905, 12.434], [4.597, 8.189, 6.097], [6.177, 4.528, 8.036], [0.676, 4.201, 8.662], [3.925, 1.848, 10.195], [8.748, 3.639, 7.938], [8.982, 10.395, 5.43], [1.531, 6.57, 12.514], [6.906, 6.024, 10.212], [1.889, 9.407, 6.998], [8.011, 6.479, 7.921], [9.756, 2.21, 9.86], [7.64, 0.859, 8.98], [2.148, 4.073, 9.326], [4.516, 2.015, 8.702], [9.214, 2.379, 14.073], [9.978, 0.842, 7.646], [9.97, 1.032, 6.03], [5.452, 10.163, 7.746], [8.366, 7.775, 5.607], [2.431, 2.671, 10.137], [2.732, 6.909, 7.303], [0.41, 8.745, 11.743], [0.962, 0.732, 5.422], [1.948, 4.553, 15.103], [3.559, 0.282, 10.447], [1.585, 8.198, 12.746], [9.45, 2.54, 5.671], [2.49, 1.681, 7.16], [8.151, 6.294, 12.399], [7.912, 9.303, 5.948], [3.552, 10.212, 12.006], [6.559, 9.253, 10.022], [9.066, 6.73, 6.662], [7.866, 5.33, 13.719], [4.341, 6.862, 6.958], [4.889, 5.607, 6.053], [7.693, 2.323, 13.558], [9.337, 5.275, 5.98], [9.712, 3.716, 9.227], [2.611, 0.714, 12.828], [0.046, 7.358, 6.992], [2.285, 5.224, 10.502], [9.164, 4.742, 10.359], [7.828, 9.237, 7.582], [9.802, 9.341, 21.091], [2.026, 5.62, 18.182], [2.048, 2.702, 18.024], [0.415, 0.591, 20.812], [7.134, 7.59, 22.182], [5.982, 2.341, 22.621], [4.543, 2.339, 21.102], [3.174, 9.332, 22.564], [4.115, 9.459, 18.761], [0.73, 5.841, 22.627], [1.607, 8.775, 14.208], [5.983, 5.844, 22.621], [7.453, 1.453, 12.256], [9.947, 3.814, 16.796], [7.135, 4.092, 22.187], [3.173, 5.836, 22.575], [4.956, 9.164, 15.261], [0.416, 4.089, 20.815], [9.8, 2.341, 21.094], [3.007, 7.328, 18.512], [3.137, 0.589, 20.616], [5.663, 4.089, 20.805], [3.174, 2.331, 22.58], [4.372, 7.399, 17.105], [9.801, 5.841, 21.09], [7.223, 2.653, 17.857], [0.731, 2.338, 22.631], [7.292, 3.906, 13.093], [9.562, 2.258, 18.962], [1.347, 0.263, 17.886], [6.851, 7.718, 16.795], [5.636, 2.319, 16.45], [8.205, 7.466, 18.369], [9.542, 7.57, 16.914], [0.321, 1.972, 17.275], [5.664, 7.587, 20.796], [4.546, 5.837, 21.101], [3.14, 7.577, 20.616], [8.422, 2.345, 22.559], [5.541, 9.19, 17.127], [6.421, 0.515, 17.067], [4.427, 5.858, 19.086], [1.883, 7.586, 22.201], [1.881, 4.086, 22.207], [8.39, 4.091, 20.602], [9.703, 9.187, 18.991], [5.758, 6.011, 16.496], [8.39, 0.595, 20.602], [7.131, 0.592, 22.185], [7.25, 5.537, 17.889], [3.183, 0.825, 18.432], [8.422, 9.342, 22.552], [3.4, 4.173, 18.517], [1.792, 8.213, 17.211], [7.97, 0.64, 18.396], [3.138, 4.079, 20.623], [0.732, 9.339, 22.628], [4.547, 9.337, 21.093], [9.378, 0.431, 16.947], [1.883, 0.587, 22.203], [6.609, 1.925, 14.734], [0.418, 7.592, 20.807], [8.586, 4.101, 18.387], [5.983, 9.341, 22.615], [8.422, 5.845, 22.554], [4.885, 4.192, 17.077], [8.393, 7.589, 20.6], [7.153, 9.286, 18.684], [4.186, 6.06, 14.986], [5.661, 0.591, 20.8], [0.113, 3.702, 14.629], [0.086, 9.204, 17.261], [1.497, 2.078, 11.938], [2.811, 2.329, 15.619], [5.566, 0.014, 14.171], [5.241, 7.642, 14.224], [2.433, 7.225, 10.405], [4.245, 3.274, 14.801], [3.006, 8.165, 15.564], [6.587, 0.101, 11.462], [3.972, 1.152, 16.62], [6.756, 5.962, 14.697], [5.358, 8.56, 11.075], [2.95, 8.617, 11.846], [0.322, 5.986, 17.414], [4.597, 2.961, 12.982], [9.564, 5.84, 18.985], [1.59, 0.25, 14.298], [4.412, 2.348, 19.025], [6.7, 2.819, 11.234]]}, "structure_after_r2SCAN": {"cell_angstrom": [10.5, 10.5, 28.0], "elements": "O O O O O Si Si O Si Si Si O Si Si O O O Si O Si Si O O Si Si Si O O O O O Si O O O O O O O O Si O O O Si O O O O O O O O Si O O O Si Si O Si Si Si O Si O Si O O O O O Hf O O O Hf O Hf O O O O O O O Hf O O O Hf Hf O O O O Hf O O O O O O Hf Hf O Hf O Hf O O Hf O O Hf Hf O O Hf O Hf O Hf O Hf O Hf O O Hf O Hf O O Hf O O O O O O O Hf Hf Li Li Li Li Li O Li Li O O Li O Li Li O Li O Li", "tags": "101011000000111100101101001100010011001110100001010111001011010010110110211222221212112212212221212111111112222111222112211211122212121221211211111111111111111111", "positions_angstrom": [[9.292, 7.381, 10.222], [6.463, 9.793, 5.369], [9.731, 4.672, 14.222], [7.145, 3.904, 5.75], [3.678, 5.016, 12.638], [9.27, 0.824, 9.097], [5.062, 9.721, 6.207], [4.737, 3.018, 6.293], [2.286, 0.317, 6.287], [1.471, 7.931, 7.556], [6.609, 5.971, 8.642], [3.157, 4.156, 8.023], [2.174, 5.119, 12.067], [8.499, 6.096, 10.799], [1.169, 8.095, 9.208], [1.282, 3.826, 12.368], [5.326, 6.929, 8.268], [5.747, 4.28, 6.485], [1.81, 1.694, 14.96], [3.699, 2.698, 7.483], [10.398, 8.557, 10.242], [5.179, 2.272, 11.171], [3.79, 0.089, 5.651], [3.773, 4.594, 14.306], [8.681, 3.822, 6.318], [6.807, 9.943, 8.636], [9.82, 9.98, 9.79], [4.955, 10.004, 12.509], [4.597, 8.189, 6.097], [6.177, 4.528, 8.036], [0.676, 4.201, 8.662], [4.004, 1.82, 10.207], [8.748, 3.639, 7.938], [8.982, 10.395, 5.43], [1.487, 6.535, 12.491], [6.952, 6.03, 10.212], [1.889, 9.407, 6.998], [8.011, 6.479, 7.921], [9.772, 2.195, 9.85], [7.648, 0.861, 8.962], [2.173, 4.097, 9.328], [4.516, 2.015, 8.702], [9.991, 1.885, 13.485], [9.978, 0.842, 7.646], [9.97, 1.032, 6.03], [5.452, 10.163, 7.746], [8.366, 7.775, 5.607], [2.554, 2.728, 10.165], [2.732, 6.909, 7.303], [0.395, 8.738, 11.756], [0.962, 0.732, 5.422], [2.227, 4.665, 14.843], [3.571, 0.26, 10.403], [1.544, 8.142, 12.766], [9.45, 2.54, 5.671], [2.49, 1.681, 7.16], [8.358, 6.112, 12.387], [7.912, 9.303, 5.948], [3.456, 10.178, 11.956], [6.495, 9.281, 10.028], [9.066, 6.73, 6.662], [8.346, 4.854, 13.49], [4.341, 6.862, 6.958], [4.889, 5.607, 6.053], [8.379, 1.931, 13.212], [9.337, 5.275, 5.98], [9.735, 3.693, 9.202], [2.339, 0.563, 12.634], [0.046, 7.358, 6.992], [2.36, 5.333, 10.384], [9.21, 4.732, 10.298], [7.828, 9.237, 7.582], [10.992, 8.677, 20.624], [3.1, 4.91, 17.742], [3.087, 1.976, 17.793], [1.604, -0.073, 20.345], [8.323, 6.926, 21.715], [7.172, 1.677, 22.154], [5.732, 1.675, 20.635], [4.364, 8.668, 22.097], [5.301, 8.902, 18.362], [1.919, 5.177, 22.16], [1.416, 8.701, 14.256], [7.172, 5.18, 22.154], [7.833, 1.032, 12.026], [10.823, 3.228, 16.439], [8.324, 3.427, 21.72], [4.362, 5.172, 22.108], [5.997, 8.431, 14.906], [1.605, 3.425, 20.348], [10.989, 1.677, 20.627], [3.983, 6.629, 18.125], [4.326, -0.075, 20.15], [6.852, 3.425, 20.339], [4.363, 1.667, 22.113], [5.471, 6.89, 16.911], [10.99, 5.177, 20.623], [8.328, 1.884, 17.763], [1.92, 1.674, 22.164], [7.948, 3.488, 12.648], [10.742, 1.601, 18.536], [2.502, -0.387, 17.094], [7.946, 6.982, 16.426], [6.798, 1.606, 16.44], [9.404, 6.833, 17.918], [10.667, 6.892, 16.409], [1.402, 1.372, 16.846], [6.853, 6.923, 20.329], [5.735, 5.173, 20.634], [4.329, 6.913, 20.149], [9.611, 1.681, 22.092], [6.732, 8.54, 16.744], [7.71, -0.206, 16.58], [5.546, 5.139, 18.569], [3.072, 6.922, 21.734], [3.07, 3.422, 21.74], [9.58, 3.427, 20.136], [10.826, 8.645, 18.373], [6.656, 5.333, 16.467], [9.579, -0.069, 20.135], [8.32, -0.072, 21.718], [8.267, 4.863, 17.642], [4.244, 0.115, 17.937], [9.611, 8.678, 22.085], [4.437, 3.447, 18.069], [2.876, 7.548, 16.79], [9.236, -0.151, 17.991], [4.327, 3.415, 20.156], [1.921, 8.675, 22.162], [5.736, 8.673, 20.626], [10.507, -0.13, 16.386], [3.072, -0.077, 21.736], [7.517, 1.786, 14.599], [1.608, 6.928, 20.34], [9.63, 3.465, 18.05], [7.172, 8.677, 22.148], [9.612, 5.181, 22.087], [5.866, 3.439, 16.601], [9.582, 6.925, 20.133], [8.269, 8.589, 18.314], [4.699, 5.737, 14.92], [6.85, -0.073, 20.333], [0.72, 3.366, 14.392], [1.199, 8.566, 16.413], [1.367, 1.984, 11.769], [3.732, 1.501, 14.77], [5.85, -0.445, 14.174], [6.126, 6.753, 14.089], [2.57, 7.315, 10.35], [4.34, 3.105, 14.288], [4.314, 7.494, 15.429], [6.334, 0.227, 11.406], [5.103, 0.463, 16.127], [7.166, 5.183, 14.521], [5.566, 8.549, 11.374], [2.924, 8.56, 11.892], [1.492, 5.332, 16.688], [5.288, 3.168, 12.754], [10.697, 5.19, 18.54], [0.946, 0.321, 13.91], [5.582, 1.632, 18.494], [7.095, 2.455, 10.986]]}, "run_times": ["melt and quench of 2 cells with the learned potential PET-MAD, 64 runs (162 atoms): 2,382 to 5,534 s each on 4 vCPUs (AMD EPYC, Intel Xeon).", "r²SCAN relaxation, 125 runs (162 atoms): 84 to 815 s each on 16 vCPUs (AMD EPYC, Intel Xeon).", "HSE06 single point, 4 runs (162 atoms): 413 to 590 s each on 16 vCPUs (AMD EPYC)."]}